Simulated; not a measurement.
{"formula": "TlTaV2O8", "space_group": "Pnma", "property": "spin–orbit splittings at the band edges", "method": {"name": "r²SCAN with spin–orbit coupling", "program": "dft", "known_error": "In our tests on 11 semiconductors with no atom heavier than tellurium, r²SCAN's split-off energies were typically 5% under the measured ones (in Carrier and Wei, arXiv:cond-mat/0403409), while its gaps are usually too narrow, and its spin splittings have had only one test against measurement (Sakano et al., arXiv:1205.3005)."}, "notes": ["The bands, and so the gap, were made self-consistent with spin–orbit coupling, with no atom moved.", "The crystal has an inversion, which with time reversal keeps every level twofold, so no band's spins are split.", "Coordinates of k are in the reciprocal axes of the conventional cell.", "The remaining notes are on the crystal's structure and ground state.", "In our tests on thirteen oxides of pentavalent V, the gap in r²SCAN was from 13% narrower than the measured one to 30% wider, and more often wider."], "structure": {"cell": {"a": 15.009, "b": 5.601, "c": 8.978}, "sites": [["Tl", "4c", 0.0967, 0.25, 0.061], ["Ta", "4c", 0.1588, 0.25, 0.5043], ["V", "4c", 0.3383, 0.25, 0.2537], ["V", "4c", 0.4386, 0.25, 0.8152], ["O", "4c", 0.0357, 0.25, 0.5829], ["O", "4c", 0.2798, 0.25, 0.4225], ["O", "4c", 0.4441, 0.25, 0.2869], ["O", "4c", 0.4592, 0.25, 0.6365], ["O", "8d", 0.1233, 0.0045, 0.3572], ["O", "8d", 0.1898, 0.0013, 0.6501]], "relaxed_in": "r²SCAN", "starting_structure": "a calculated one from the Materials Project"}, "values": {"r²SCAN_gap_without_the_coupling_eV": 3.08, "r²SCAN_gap_with_the_coupling_eV": 3.06, "valence_top_at": "Γ", "conduction_bottom_at": "near k = (0, 0.23, 0)", "valence_spin_splitting_meV": 0, "valence_spin_splitting_coefficient_α_eV_Å": 0, "conduction_spin_splitting_meV": 0, "conduction_spin_splitting_coefficient_α_eV_Å": 0}, "ground_state": {"method": "r²SCAN", "program": "dft", "energy_above_hull_meV_per_atom": 0, "magnetic_order": "none"}, "notes_on_the_results": {"notes": ["Without the coupling, neither edge is a threefold level that lies clear of the other bands, so no split-off energy is given."]}, "run_times": {"this_property": ["r²SCAN+SOC single point with band energies (48 atoms, 12 k-points, with a search for the band edges over many further k-points): 45 s on 16 vCPUs (AMD EPYC)."]}}